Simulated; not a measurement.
{"formula": "V3Ge", "space_group": "Pm-3n", "property": "relaxed structure and ground state", "method": {"name": "rVV10", "program": "VASP 6.6.1", "in_general": "The crystal is relaxed with density functional theory in VASP, a plane-wave PAW code, using rVV10, a nonlocal van der Waals functional, with spin. DFT starts from a learned potential's guess (PET-MAD or PET-OMat) where that lies near the starting structure, and from the starting structure too where the guess goes far. A few collinear magnetic orders are tried wherever a moment survives, and the relaxation keeps the starting symmetry unless such an order lowers it. All this is at 0 K, for perfectly ordered crystals, without zero-point energy, spin–orbit coupling or a Hubbard U. VASP gives the energies, forces and stresses, and our own optimiser moves the atoms and the cell, with the stress corrected for the finite cutoff."}, "values": {"volume_Å3_per_atom": 13.66, "density_g_per_cm3": 6.85, "formation_energy_eV_per_atom": -0.271, "band_gap_eV": 0.0, "magnetic_order": "none"}, "structure": {"cell": {"a": 4.781}, "sites": [["V", "6c", 0.25, 0, 0.5], ["Ge", "2a", 0, 0, 0]], "relaxed_in": "rVV10", "starting_structure": "a measured one from the Crystallography Open Database", "before_relaxation": {"space_group": "Pm-3n", "cell": {"a": 4.775}, "sites": [["V", "6c", 0.25, 0, 0.5], ["Ge", "2a", 0, 0, 0]]}}, "measured": ["Measured at an unlisted temperature: a = 4.775 Å (Soviet Physics - Solid State (New York) 20, 2090, 1978; COD 1538974). The relaxed volume is 0.4% larger."], "notes_on_the_results": {"notes": ["Relaxed V₃Ge: space group Pm-3n, 8 atoms in the primitive cell, 13.66 Å³ per atom, 6.85 g/cm³", "Neighbours: V has 10 V (2 at 2.39 and 8 at 2.93 Å) and 4 Ge at 2.67 Å. Ge has 12 V at 2.67 Å [icosahedron].", "Formation energy: −0.271 eV per atom, from bcc V (space group Im-3m) and Ge (space group Fd-3m).", "Magnetism: no moments. No lower state came from starting with parallel or opposed spins. The first, coarse run had moments, which died in the relaxation.", "Band gap (rVV10): none, so it is a metal. The density of states at the Fermi level, averaged over about 0.1 eV, is 1.82 per eV per atom."]}, "run_times": {"this_calculation": ["VASP, rVV10 single point, 8 runs (8 atoms): from 38 s (256 k-points, light settings) to 2.2 min (256 k-points, spin-polarised, light settings) on 16 vCPUs, summing to 9.1 min.", "VASP, rVV10 single point, 3 runs (16 atoms, 128 k-points, spin-polarised, light settings): 2.0 to 5.2 min each on 32 vCPUs (AMD EPYC), summing to 11 min.", "The learned potential PET-OMat, finite-difference Hessian to precondition DFT's relaxation, 2 runs (8 atoms): 9 to 11 s each on 4 vCPUs (AMD EPYC).", "VASP, rVV10 relaxation, 2 runs (8 atoms, 256 k-points, spin-polarised, 3 steps): 2.8 to 3.5 min each on 16 vCPUs.", "VASP, rVV10 single point with band energies (8 atoms, 500 k-points, bands at 72 k-points): 2.2 min on 16 vCPUs (AMD EPYC).", "Together these used 11 vCPU-hours."]}}